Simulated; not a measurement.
{"formula": "CsErCdTe3", "space_group": "Cmcm", "property": "band gap's change with temperature", "method": {"name": "the non-adiabatic theory of Allen, Heine and Cardona, with r²SCAN's electrons and harmonic phonons from displaced atoms in a supercell", "program": "VASP 6.6.1, with our DFT code for the Born charges, the electronic permittivity and the expansion's effect on the gap; UPET 0.3.1 for the learned potentials; phonopy 4.13.0 to test the phonons; and our own scripts for the force constants, the longest polar waves, Fröhlich's estimate and the expansion", "known_error": "In our tests on tetrahedral group IV, III–V and II–VI semiconductors, 12 slopes near 300 K were typically 12% off measurement, mostly too gentle, and 15 zero-point shifts 40% off (most against the values in Miglio et al., arXiv:2011.12765), mostly too large in size, but other crystals may err far more: in LiH the method missed nearly all of the gap's measured fall from 0 to 300 K."}, "notes": ["Each shift, and each change of the cell, is from the static crystal, whose atoms are at rest. A band edge's shift is positive upward in energy. The edges' wave vectors are the ground state's, and a real or warm crystal may order its valleys otherwise. Excitons, spin–orbit coupling and the phonons' anharmonicity are left out.", "The thermal expansion is by the quasi-harmonic approximation to first order, in the learned potential PET-OMat, on a structure that the potential relaxed and DFT didn't. Its strains are put on the cell that is given, and DFT gives their effect on the gap.", "Such potentials' expansions are typically 10 to 20% off measurement, and sometimes far more, and they often err on which axis expands more.", "Of the learned potentials that we use for expansion, no other suits all its elements, to check it by.", "The phonons were calculated in one supercell, of 72 atoms and with one wave vector for its electrons, and interpolated to a mesh of 16×16×6, with a correction for longer polar waves.", "A broadening of the levels by 20 meV leaves the polar phonons' part of the slope unsure by about 20%, and usually too steep.", "With Te, spin–orbit coupling can change an edge and its shift.", "Those runs hold the 4f electrons of Er in the core.", "The vibrations are calculated without rVV10, in the cell that was relaxed with it.", "Fröhlich's binding, αħω, is what the field of the polar phonons alone would give a carrier at its band edge, and is only for comparison. Its mass is the square of the mean of √m over directions and over the edge's bands, a polar phonon's energy from the edge.", "A band edge's k is in the reciprocal vectors of the cell that is given.", "The remaining notes are on the crystal's structure and ground state.", "Er is calculated as trivalent, with its 4f electrons held in the core, so their moment and levels are left out. Its PAW file is pslibrary's, regenerated with an added f projector that was set by agreement with VASP.", "The gap in r²SCAN+rVV10 is typically 20 to 30% too narrow, by our tests.", "With spin–orbit coupling a gap in r²SCAN+rVV10 is usually too narrow, so it needn't be nearer the real one than the gap without.", "The ground state's values with spin–orbit coupling are our DFT code's without it, plus the changes that VASP finds in r²SCAN, since our DFT code can't add it with our PAW files that hold 4f electrons in the core."], "caution": "The crystal's structure or ground state is in some doubt; see the notes after the results.", "values": {"slope_at_300_K_meV_per_K": null, "zero_point_shift_meV": null, "shift_at_300_K_meV": null, "change_from_0_to_300_K_meV": null, "band_gap_at_300_K_in_r²SCAN+rVV10_eV": null, "by_vibrations_at_a_fixed_lattice": {"slope_at_300_K_meV_per_K": -0.35, "zero_point_shift_meV": -72, "shift_at_300_K_meV": -154}, "valence_edge_at_a_fixed_lattice": {"at": "Γ", "slope_at_300_K_meV_per_K": 0.16, "zero_point_shift_meV": 35, "shift_at_300_K_meV": 73}, "conduction_edge_at_a_fixed_lattice": {"at": "the zone-boundary point k = (0, 1, 0)", "slope_at_300_K_meV_per_K": -0.19, "zero_point_shift_meV": -37, "shift_at_300_K_meV": -81}, "frohlich_coupling": {"hole": 1.7, "electron": 1.8}, "frohlich_binding_meV": {"hole": 26, "electron": 28}, "frohlich_mass_m_e": {"hole": 0.53, "electron": 0.61}, "mean_electronic_permittivity": 6.1, "mean_static_permittivity": 11.7, "mean_polar_phonon_meV": 16, "mean_phonon_meV": 11, "rms_displacement_along_one_axis_pm": {"Cd": {"0 K": 4.6, "300 K": 13.5}, "Te": {"0 K": 4.1, "300 K": 12.0}, "Cs": {"0 K": 5.1, "300 K": 16.2}, "Er": {"0 K": 3.9, "300 K": 11.8}}}, "structure": {"cell": {"a": 4.465, "b": 16.732, "c": 11.707}, "sites": [["Cs", "4c", 0, 0.2511, 0.25], ["Er", "4a", 0, 0, 0], ["Cd", "4c", 0, 0.5416, 0.25], ["Te", "4c", 0, 0.9362, 0.25], ["Te", "8f", 0, 0.3762, 0.5435]], "relaxed_in": "r²SCAN+rVV10", "starting_structure": "a measured one from the Crystallography Open Database"}, "ground_state": {"method": "r²SCAN+rVV10", "program": "our DFT code", "energy_above_hull_meV_per_atom": 0, "band_gap_eV": 1.84, "band_gap_with_spin_orbit_eV": 1.58, "magnetic_order_without_4f_moments": "none"}, "notes_on_the_results": {"notes": ["The expansion changes the volume by +0.34% at 0 K and +2.36% at 300 K, by which temperature it has changed a by +0.26%, b by +1.24% and c by +0.83%.", "That would move the gap by +7 meV at 0 K and +39 meV at 300 K, with a slope of +0.114 meV/K.", "With that expansion the gap's shifts at 0 and 300 K would be −65 and −115 meV, with a slope of −0.235 meV/K. Those totals are too unsure to be among the values, and the shifts at a fixed lattice aren't those of a real crystal.", "Halving that mesh moves the shifts at 0 and 300 K by 24 and 22 meV, and the slope by 0.01 meV/K.", "In VASP's runs for the vibrations, the gap between the wave vectors of the ground state's edges is 1.87 eV before any shift.", "The remaining notes are on the crystal's structure and ground state.", "The ground state's band edges weren't searched for again with spin–orbit coupling, so its gap with that may be too wide."]}, "run_times": {"this_property": ["Our DFT code, r²SCAN single point (12 atoms, 48 k-points): 14 s on 4 vCPUs (AMD EPYC).", "Our DFT code, r²SCAN DFPT permittivity and Born charges with their ground state (12 atoms, 48 k-points, 256-point k-mesh for the field's response in a reduced basis): 3.3 min on 16 vCPUs (AMD EPYC).", "The learned potential PET-OMat, relaxation, and quasi-harmonic phonons in supercells (12-atom unit cell): 95 s on 4 vCPUs (AMD EPYC).", "Our DFT code, r²SCAN+rVV10 single point, 2 runs (12 atoms, 120 k-points): 24 s each on 4 vCPUs (AMD EPYC).", "Our DFT code, r²SCAN+rVV10 single point, 2 runs (12 atoms, 120 k-points): 10 s each on 16 vCPUs (AMD EPYC).", "Our DFT code, r²SCAN+rVV10 single point with band energies, 2 runs (12 atoms, 24 k-points, bands at 54 k-points): 14 to 19 s each on 16 vCPUs (AMD EPYC).", "Our DFT code, r²SCAN+rVV10 single point with band energies, 3 runs (12 atoms, 24 k-points): from 11 s (bands at 1 k-point) to 18 s (bands at 21 k-points) on 4 vCPUs, summing to 46 s."]}}